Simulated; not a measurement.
{"material": "amorphous Sb₄₈Ge₁₃Ga₈Te₃₁", "family": "selector and phase-change alloys", "design": {"base": "Sb", "second": "Te", "second_percent": 31, "third": "Ge", "third_percent": 13, "fourth": "Ga", "fourth_percent": 8}, "nominal_atomic_percent": {"Ga": 8.0, "Ge": 13.0, "Sb": 48.0, "Te": 31.0}, "method": "One cell of this glass, which learned potentials quenched from the melt and DFT then relaxed. One cell's values scatter about the glass's. The melts were cooled under a load, which was chosen to bring six trial glasses near their measured densities. So fast a quench leaves more disorder than a real glass has, and the composition may really crystallise or unmix. VASP then calculated the cells in r²SCAN+rVV10 at one k-point, without spin. A cell counts as relaxed if no force is over 0.15 eV/Å. A learned potential proposes how the ions follow a strain or a field, and directions in which it slides are pinned. That can leave one cell's modulus a fifth too high. The moduli are Voigt's averages, an upper bound. Neighbours are counted within 0.4 Å of the sum of their covalent radii but not across four-membered rings, and their means are over the atoms. The mean bond length averages each kind of bond's median. The formation energy is from the elements' crystals and molecules, whose runs had their own cutoff and k-meshes, with no correction. The electrons' responses are plain r²SCAN's. The spectrum is of independent electrons on a finer mesh, with the empty bands raised by HSE06's shift. Tauc's line is fitted where α is 100,000 to 400,000 per cm. The index is at 1550 nm, from that spectrum alone. The index leaves out the defects' absorption, below the Tauc gap or under 0.25 eV in r²SCAN. A nearly gapless cell's index can be a fifth from the others'.", "check_against_measurements": {"summary": "Against measurements on chalcogenide films and glasses, this method's mean error, and its root-mean-square error in a change, were: density 3% low and 4% (32 cases, and 1 with no value); Young's modulus 14% low and 20% (32 cases); index 7% high and 11% (18 cases); dielectric constant κ 4% high and 24% (8 cases, and 2 with no value); Tauc gap 22% low and 29% (27 cases). Over amorphous materials of all sorts, they were 1% high and 2% for 50 bond lengths, and 1% high and 13% for 53 coordination numbers. Between like materials the Tauc gap did no better than predicting no change. There were too few cases to judge dielectric constant κ. No formation energy or thermal conductivity was compared.", "properties": {"density": {"bar": "met", "least_change_taken_as_resolved": "10%"}, "Young's modulus": {"bar": "missed, with an error in a change of 20%, against a bar of 13% and 44% for predicting no change", "least_change_taken_as_resolved": "22%"}, "refractive index": {"bar": "missed, with an error in a change of 11%, against a bar of 3.5% and 22% for predicting no change", "least_change_taken_as_resolved": "13%"}, "mean bond length": {"bar": "missed, with an error in a change of 2.7% among films, against a bar of 2% and 22% for predicting no change", "least_change_taken_as_resolved": "4%"}, "mean coordination number": {"bar": "missed, with an error in a change of 13% (15% among films), against a bar of 10% and 69% for predicting no change", "least_change_taken_as_resolved": "17%"}}, "failed": {"Tauc gap, between like materials": "an error in a change of 29%, against a bar of 9% and 24% for predicting no change"}}, "atoms_in_the_cell": {"Ga": 8, "Ge": 13, "Sb": 48, "Te": 31}, "density_g_per_cm3": 5.88, "youngs_modulus_gpa": 32.337, "mean_coordination": 3.06, "mean_bond_length_angstrom": 2.793, "formation_energy_ev_per_atom": 0.029, "refractive_index": 5.462, "bulk_modulus_gpa": 23.838, "shear_modulus_gpa": 12.692, "hse06_gap_between_levels_at_gamma_ev": 0.546, "failures": ["It gave no response to a field. Its gap in r²SCAN is under 0.25 eV, which is too narrow for a finite field."], "structure_from_the_learned_potential": {"cubic_cell_side_angstrom": 14.571, "positions_angstrom": {"Ga": [[8.525, 1.865, 10.508], [4.976, 2.232, 9.126], [8.38, 7.357, 4.601], [13.125, 9.815, 10.846], [13.395, 6.022, 13.453], [9.193, 10.234, 13.087], [3.942, 12.582, 6.798], [0.322, 6.685, 5.806]], "Ge": [[6.258, 14.516, 1.951], [7.399, 3.835, 11.345], [1.044, 0.465, 11.344], [0.925, 2.908, 14.471], [11.672, 8.067, 6.492], [5.979, 4.417, 9.497], [11.14, 5.651, 6.388], [13.002, 9.191, 8.327], [9.788, 4.818, 8.255], [1.442, 6.544, 2.004], [0.458, 10.231, 5.01], [9.112, 12.867, 0.758], [7.456, 4.601, 7.533]], "Sb": [[2.75, 10.272, 3.196], [0.478, 10.071, 14.321], [10.331, 1.694, 1.936], [11.436, 2.306, 4.552], [3.579, 5.078, 1.183], [8.756, 14.109, 3.091], [12.85, 0.297, 1.308], [1.54, 11.294, 9.189], [13.66, 1.387, 13.247], [2.992, 11.924, 13.344], [5.556, 11.099, 14.501], [4.637, 6.647, 10.069], [1.95, 1.08, 3.463], [6.093, 11.509, 10.729], [11.374, 13.93, 11.802], [11.572, 10.797, 2.482], [4.836, 12.258, 2.408], [3.307, 10.101, 11.141], [11.467, 13.259, 8.891], [11.026, 12.363, 5.074], [5.759, 4.982, 3.037], [10.034, 10.786, 9.526], [9.38, 1.441, 6.425], [8.873, 12.371, 11.6], [6.792, 11.211, 4.211], [2.787, 8.698, 0.814], [9.057, 13.285, 7.311], [7.037, 2.863, 5.568], [6.791, 13.738, 13.936], [11.267, 8.758, 12.442], [10.593, 2.366, 8.853], [7.819, 6.707, 14.52], [4.608, 2.016, 2.462], [10.27, 6.797, 10.021], [11.515, 3.387, 12.288], [4.237, 14.284, 12.263], [4.819, 9.11, 4.837], [5.097, 6.209, 13.55], [11.699, 12.524, 0.124], [7.68, 4.01, 1.049], [7.209, 7.881, 9.202], [3.287, 1.425, 14.485], [1.319, 4.077, 8.935], [9.22, 5.402, 12.265], [5.811, 3.418, 13.435], [7.184, 10.615, 8.205], [0.565, 0.07, 7.33], [1.63, 2.607, 6.422]], "Te": [[0.736, 8.009, 8.047], [3.424, 5.735, 7.718], [9.528, 1.254, 12.935], [6.091, 13.506, 5.698], [10.007, 5.398, 4.031], [14.127, 12.279, 11.108], [12.946, 5.768, 10.802], [14.274, 11.525, 2.749], [1.982, 12.939, 5.177], [11.814, 4.477, 0.308], [4.408, 1.818, 6.569], [13.5, 4.495, 6.376], [0.429, 3.334, 2.428], [13.202, 8.101, 4.352], [2.523, 6.419, 4.47], [6.985, 9.042, 11.995], [6.721, 0.238, 9.539], [6.621, 7.76, 2.646], [6.559, 6.786, 6.45], [13.913, 1.599, 9.625], [4.099, 10.065, 7.497], [1.768, 13.933, 1.153], [1.311, 5.186, 13.23], [9.574, 9.444, 5.753], [2.971, 13.763, 9.033], [0.81, 8.558, 11.824], [2.958, 2.643, 10.827], [12.773, 8.259, 0.268], [13.257, 11.452, 6.918], [8.595, 10.298, 1.083], [13.028, 14.566, 4.874]]}}, "structure_relaxed_by_dft": {"cubic_cell_side_angstrom": 14.723, "positions_angstrom": {"Ga": [[8.702, 1.912, 10.699], [5.166, 2.237, 9.179], [8.467, 7.408, 4.812], [13.257, 9.943, 11.005], [13.456, 6.124, 13.615], [9.282, 10.541, 13.279], [3.814, 12.485, 6.969], [0.254, 6.915, 5.92]], "Ge": [[6.094, 14.504, 1.871], [7.55, 3.896, 11.448], [1.26, 0.548, 11.435], [1.02, 2.995, 14.636], [11.735, 8.196, 6.662], [6.119, 4.451, 9.588], [11.309, 5.733, 6.632], [13.098, 9.353, 8.477], [10.026, 4.77, 8.514], [1.426, 6.446, 1.63], [0.485, 10.678, 4.896], [9.264, 13.11, 0.866], [7.699, 4.634, 7.706]], "Sb": [[2.616, 9.498, 3.452], [0.298, 10.236, 14.356], [10.477, 1.912, 2.003], [11.743, 2.389, 4.692], [3.739, 5.153, 1.042], [8.621, 14.589, 3.041], [12.946, 0.457, 1.312], [1.525, 11.303, 9.51], [13.896, 1.47, 13.435], [3.132, 12.035, 13.467], [5.391, 10.969, 0.255], [4.667, 6.614, 10.179], [2.04, 1.198, 3.366], [5.927, 11.576, 10.802], [11.4, 14.14, 12.184], [11.478, 10.508, 3.109], [4.552, 12.378, 2.639], [3.426, 10.082, 11.347], [11.339, 13.055, 8.527], [11.33, 13.278, 3.907], [5.81, 5.083, 3.001], [9.847, 10.853, 9.626], [9.602, 1.428, 6.459], [8.918, 12.649, 11.719], [6.68, 11.394, 4.304], [2.608, 8.802, 0.654], [9.593, 13.264, 6.228], [7.313, 3.049, 5.588], [6.807, 13.48, 14.162], [11.256, 8.973, 12.471], [10.791, 2.283, 9.003], [7.907, 6.821, 14.544], [4.624, 2.023, 2.216], [10.428, 6.847, 10.237], [11.682, 3.301, 12.554], [4.729, 14.184, 12.265], [5.022, 9.152, 5.037], [5.208, 6.351, 13.544], [11.847, 12.868, 0.006], [7.682, 4.115, 0.951], [7.27, 7.952, 9.577], [3.326, 1.445, 14.425], [1.441, 4.138, 8.947], [9.373, 5.439, 12.459], [5.861, 3.508, 13.462], [7.186, 10.588, 8.328], [0.772, 0.177, 7.414], [1.932, 2.706, 6.445]], "Te": [[0.604, 8.016, 8.261], [3.45, 5.837, 7.712], [9.5, 1.297, 13.255], [6.166, 13.329, 6.266], [9.961, 5.308, 4.372], [14.088, 12.45, 11.127], [13.036, 5.707, 11.017], [14.179, 11.567, 2.576], [2.049, 13.02, 5.138], [11.924, 4.55, 0.371], [4.64, 1.767, 6.608], [13.705, 4.631, 6.457], [0.523, 3.472, 2.47], [13.191, 8.188, 4.462], [2.36, 6.714, 4.361], [6.993, 9.338, 12.334], [6.91, 0.31, 9.69], [6.787, 7.813, 2.799], [6.772, 6.883, 6.755], [14.173, 1.446, 9.696], [3.861, 9.958, 7.578], [1.744, 14.168, 1.085], [1.265, 5.335, 13.432], [9.715, 9.59, 5.675], [3.017, 13.749, 9.278], [0.663, 8.601, 11.983], [3.105, 2.663, 10.831], [12.731, 8.401, 0.144], [13.424, 11.659, 7.16], [8.808, 10.5, 1.198], [13.526, 0.265, 5.1]]}}, "run_times": ["melt and quench on a learned NEP in LAMMPS, and an anneal on PET-MAD-S 1.6, 6 runs (100 atoms): 1,151 to 1,343 s each on 4 vCPUs (AMD EPYC).", "r²SCAN+rVV10 relaxation in VASP, 6 runs (100 atoms): 740 to 1,686 s each on 16 vCPUs (AMD EPYC, Intel Xeon).", "r²SCAN response to a field in VASP, with no result, 3 runs: 130 to 15,868 s each on 16 vCPUs (AMD EPYC).", "r²SCAN+rVV10 elastic constants in VASP, 6 runs (100 atoms): 617 to 1,527 s each on 16 vCPUs (AMD EPYC, Intel Xeon).", "HSE06 levels in VASP, 4 runs (100 atoms): 177 to 391 s each on 16 vCPUs (AMD EPYC).", "r²SCAN optical spectrum in VASP, 4 runs (100 atoms): 406 to 779 s each on 16 vCPUs (AMD EPYC, Intel Xeon).", "r²SCAN response to a field in VASP (100 atoms): 6,079 s on 16 vCPUs (AMD EPYC).", "r²SCAN+rVV10 force constants in VASP (100 atoms): 907 s on 16 vCPUs (AMD EPYC)."]}